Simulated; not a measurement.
{"formula": "Sr2MgSi2O7", "space_group": "P-42_1m", "property": "an insulator's optical gap, which is its quasiparticle gap less the exciton's binding", "method": {"name": "G₀W₀ with the Bethe–Salpeter equation, starting from the crystal as relaxed in r²SCAN", "program": "dft", "as_run": ["Optical gap by G₀W₀ and the Bethe–Salpeter equation, in the DFT code, from r²SCAN's states on its structure from r²SCAN. Spin–orbit coupling, phonons and the ions' screening are left out."], "by_quantity": ["optical gap: G₀W₀ and the Bethe–Salpeter equation, for the lowest exciton, which may be dark or indirect; estimated for the indirect exciton, with the direct one at 7.21 eV"], "in_general": "The lowest singlet exciton's binding energy is taken off G₀W₀'s gap from r²SCAN, which copper can make 1 eV too low. Spin–orbit coupling, phonons and the ions' screening are left out. The result missed 45 measured optical gaps above 3 eV by 0.4 eV on average, against HSE06's 0.8. It was 0.3 eV too high in d⁰ and f⁰ oxides under 5 eV, probably partly because our basis is incomplete, and averaged 0.3 too low above 5 eV. The DFT code calculates the quasiparticle levels and solves the equation. Our own scripts extrapolate both in k-points and basis, subtract the binding from the gap, and use the Wannier–Mott formula for an exciton that is too wide.", "caveats": ["Those differ slightly, which adds to the error of any difference between the runs, and can by itself fail a check.", "No parameter was fitted to measurement, but r²SCAN is G₀W₀'s usual start here because it came nearest to measured gaps in tests, which may have included this crystal."]}, "notes": ["Optical gap by G₀W₀ and the Bethe–Salpeter equation, in the DFT code, from r²SCAN's states on its structure from r²SCAN. Spin–orbit coupling, phonons and the ions' screening are left out."], "structure": {"cell": {"a": 8.013, "c": 5.163}, "sites": [["Sr", "4e", 0.1653, 0.6653, 0.492], ["Mg", "2a", 0, 0, 0], ["Si", "4e", 0.3613, 0.8613, 0.0561], ["O", "2c", 0, 0.5, 0.8369], ["O", "4e", 0.3601, 0.8601, 0.7454], ["O", "8f", 0.0794, 0.1899, 0.8019]], "relaxed_in": "r²SCAN", "starting_structure": "a measured one from the Crystallography Open Database"}, "values": {"optical_gap_by_G₀W₀_and_the_Bethe–Salpeter_equation_in_eV": "6.88 (estimated for the indirect exciton, with the direct one at 7.21 eV)", "energy_of_the_lowest_direct_exciton_by_G₀W₀_and_the_Bethe–Salpeter_equation_in_eV": 7.21, "excess_of_the_least_direct_gap_over_the_band_gap_by_G₀W₀_before_the_exciton_in_eV": 0.33, "binding_energy_of_the_exciton_that_the_optical_gap_counts_in_eV": 0.85, "band_gap_by_G₀W₀_before_the_exciton_in_eV": 7.73, "is_found_to_have_a_dark_or_weak_lowest_exciton_with_no_bright_line_within_0.4_eV_(counted_as_no_if_its_brightness_isn't_calculated)": false}, "notes_on_the_results": {"notes": ["Band gap by G₀W₀: 7.73 eV, indirect, from Z to Γ. The least direct gap is 8.06 eV, at Γ.", "On r²SCAN's bands, all moved by one shift, the equation binds the lowest singlet exciton by 0.90 eV below the least direct gap, with an electronic permittivity of 2.51 in the random-phase approximation, after numerical corrections to the 0.91 and 0.89 eV that meshes of 36 and 54 k-points give. On G₀W₀'s own levels, by a run on a coarse mesh, that becomes 0.85 eV.", "The lowest singlet (2 states alike) is bright.", "Optical gap: 6.88 eV, with a numerical error of about 0.11 eV. That is an estimate of the indirect exciton's energy. Only the direct exciton is calculated, which lies at 7.21 eV, and the indirect one is taken to be bound as strongly. A compact exciton gains less from an indirect gap, so the real edge may lie somewhat higher. Light makes an indirect exciton only with a phonon, so absorption begins weakly."], "on_the_method": {"caveats": ["Optical gap: 6.88 eV, with a numerical error of about 0.11 eV. That is an estimate of the indirect exciton's energy."], "uncertainty_of_the_calculation": {"optical gap": "0.11 eV"}}}, "run_times": {"this_calculation": ["G₀W₀@r²SCAN quasiparticle energies with their ground state, 3 runs (24 atoms, 833 bands, 100 eV screening cutoff): from 12 s (2 k-points) to 83 s (16 k-points) on 4 vCPUs (AMD EPYC), summing to 2.3 min.", "G₀W₀@r²SCAN quasiparticle energies with their ground state, 2 runs (24 atoms, 2 k-points): 92 s (890 bands, 105 eV screening cutoff) and 20 min (1,676 bands, 165 eV screening cutoff) on 4 vCPUs (AMD EPYC).", "G₀W₀@r²SCAN quasiparticle energies with their ground state (24 atoms, 2 k-points, 3,236 bands, 260 eV screening cutoff): 21 min on 16 vCPUs (Intel Xeon).", "r²SCAN single point with band energies (24 atoms, 24 k-points, bands at 2 k-points): 7 s on 4 vCPUs (AMD EPYC).", "r²SCAN single point with band energies, 2 runs (24 atoms, 175 k-points): 7 s (bands at 9 k-points) and 18 s (bands at 53 k-points) on 16 vCPUs (AMD EPYC).", "r²SCAN DFPT permittivity and Born charges with their ground state (24 atoms, 45 k-points): 61 s on 16 vCPUs (AMD EPYC).", "BSE@r²SCAN singlet and triplet excitons with their ground state and RPA screening, 5 runs (24 atoms): from 39 s (16 k-points, 37 valence and 11 conduction bands, 266 empty bands in the screening, 50 eV screening cutoff) to 6.1 min (16 k-points, 42 valence and 33 conduction bands, 869 empty bands in the screening, 110 eV screening cutoff) on 16 vCPUs, summing to 11 min.", "BSE@G₀W₀@r²SCAN singlet exciton with its quasiparticle energies and ground state (24 atoms, 36 k-points, 37 valence and 11 conduction bands, 753 empty bands in the screening, 100 eV screening cutoff): 25 min on 16 vCPUs (Intel Xeon).", "Together these used 17 vCPU-hours."]}}